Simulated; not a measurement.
{"material": "amorphous ZrSiO₄", "defect": "La in place of Zr", "method": "These results are calculated by density functional theory, in the hybrid HSE06 unless a key names another functional. The film is modelled by 6 periodic cells, with no surface, which were chosen from 8 for a low energy, a wide gap and few dangling bonds. First the learned potential PET-MAD-S 1.6 quenched them from the melt at about 70 K/ps, with springs to keep hot anions from pairing. r²SCAN then aged each by keeping whichever of over 100 local disturbances lowered it, and r²SCAN+rVV10 relaxed it to zero stress. Plain r²SCAN then relaxed its atoms once more. Each site is a random Zr atom of a cell. The film only relaxes about the defect, and isn't melted or annealed with it, so an impurity that was there during growth may be bonded otherwise. Our plane-wave PAW DFT code relaxed each charge at fixed volume and spin, first in r²SCAN (500 eV) from distorted starts and from the neighbouring charges' structures, and then in HSE06 (450 eV) from the best of those, at Γ. Spin–orbit coupling and zero-point motion are left out. Charged cells have Kumagai and Oba's correction, and vertical levels that of Gake et al., both in our own code, with the film's dielectric constants from perturbation theory in r²SCAN, at Γ in one to three of its cells.", "known_error": "In our tests, mostly on vacancies, H and main-group guests in oxides and nitrides, a site's thermodynamic level in HSE06 moved by 0.05 eV in VASP at the same structures (root mean square), by 0.2 in a cell four times as large, and by 0.2 with 60% more starts, which moved a mean of six sites by 0.1. Most hardly moved, and a few by 1 eV or more. Those starts moved HSE06's vertical levels by 0.4 eV, and formation energies in both HSE06 and r²SCAN by 0.2, apart from two sites in Si₃N₄. Where we compared them, HSE06's gaps of such cells lay from about 1.5 eV under measured ones (SiO₂ and AlN) to about 1 over (Nb₂O₅), so whether a level near an edge is in a real film's gap isn't settled.", "check_against_measurements": "In HSE06, eleven vertical levels in amorphous oxides were 0.9 eV from measured absorption, photoemission and detrapping energies (root mean square), which misses our bar of 0.6, though an absorption also has the attraction that these leave out. The error in a change was 1.2 eV, against 2.1 for predicting none. HSE06's thermodynamic levels in two silicate glasses failed against redox potentials in melts: under 80% of pairs were in order, and changes were worse than predicting none. A melt compensates each charge and these cells don't, and the errors follow the defect's charge, by about 1 eV for each unit.", "definitions": "A level is the Fermi level at which two relaxed charges are equal in energy, whatever barrier lies between them. A vertical level keeps the atoms of its first charge, and has no attraction between electron and hole. Each method's edges are its own highest filled and lowest empty levels of the same cell with nothing added. They can be tail states, and they and the film's own traps can lie on the miscoordinated atoms that a fast quench leaves. U is the level at which a charge gains an electron less that at which it loses one. It is given only at sites where every carrier is on or beside the defect, and the spin on the La changes in both steps with no bond between anions made or broken, so its mean needn't be the difference of the mean levels. A carrier counts as spread if under about half of it lies in a sphere of 15 atoms' volume. So small a cell can't hold a shallow, hydrogen-like state. A state with no unpaired electron is spin-restricted. Each method has its own state of each charge, which is the lowest that it found, except that one with a spread carrier has to be 0.7 eV lower to count, and one with a carrier trapped elsewhere 0.5 eV. Charges that weren't tried can be lower, as the film itself can trap further carriers. A bond is any contact within 0.45 Å of the covalent radii's sum that no third atom bridges at over 80°. Formation energies have the Fermi level at the method's own valence edge, and exchange atoms with double hcp La and ω-Zr. They leave out what the glass itself gained, where undoing the defect shows a gain. If the La held all the change, its formal valence would be the charge plus 4. An atom's spin or share is that in its Voronoi cell.", "charges_tried": ["0", "−1"], "site": "2 of 6", "place_angstrom": [9.83, 7.77, 0.8], "bonds_of_the_Zr_that_was_there_in_r2scan": "O at 1.98, O at 1.99, O at 2.14, O at 2.16, O at 2.22, O at 2.40 Å", "the_host_cells_atoms_by_number_of_bonds_in_r2scan": {"O": {"2": 32, "3": 39, "4": 1}, "Si": {"4": 18}, "Zr": {"5": 3, "6": 7, "7": 8}}, "structure_before_relaxing_made_from_the_r2scan_host": {"lattice_angstrom": [[11.028, 0.114, 0.381], [0.112, 11.26, 0.017], [0.367, 0.01, 11.612]], "positions_angstrom": {"O1": [5.9, 6.84, 2.68], "O2": [11.51, 11.15, 10.94], "O3": [-0.08, 6.08, 7.48], "O4": [7.45, 10.49, 5.19], "O5": [1.99, 9.55, 8.91], "O6": [4.42, 2.88, 4.65], "O7": [8.17, 1.47, 6.29], "O8": [6.18, 8.03, 11.2], "O9": [11.1, 9.07, 1.96], "O10": [3.85, 5.33, 5.72], "O11": [1.14, 10.84, 6.61], "O12": [5.14, 4.31, 2.47], "O13": [6.89, -0.25, 10.3], "O14": [5.23, 5.64, 10.82], "O15": [6.33, 10.91, 7.71], "O16": [4.76, 4.67, 8.41], "O17": [9.39, 10.22, 3.48], "O18": [1.28, 6.15, 5.4], "O19": [2.7, 10.31, 11.41], "O20": [9.18, 3.65, 7.45], "O21": [5.06, 1.32, 9.52], "O22": [7.92, 8.37, 1.56], "O23": [2.5, 5.04, 3.43], "O24": [4.96, 10.0, 1.11], "O25": [2.21, 4.19, 0.99], "O26": [0.69, 2.37, -0.25], "O27": [0.73, 9.95, 4.07], "O28": [0.64, 6.53, 1.48], "O29": [8.57, 1.56, 2.5], "O30": [10.12, 5.06, 4.32], "O31": [0.73, 7.97, 10.87], "O32": [3.21, 3.15, 10.12], "O33": [4.71, 0.4, 5.49], "O34": [3.58, 7.67, 10.35], "O35": [8.69, 6.06, 6.06], "O36": [5.48, 9.4, 3.85], "O37": [2.67, 9.38, 2.21], "O38": [9.8, 10.63, 6.08], "O39": [6.49, 1.42, 3.72], "O40": [2.38, 7.22, 7.5], "O41": [5.49, 8.11, 7.44], "O42": [6.31, 1.74, 0.93], "O43": [1.35, 2.84, 3.07], "O44": [0.28, 8.41, 6.22], "O45": [6.96, 8.01, 5.37], "O46": [8.93, 7.3, 3.62], "O47": [3.3, 7.43, 4.28], "O48": [8.22, 8.9, 7.86], "O49": [6.65, 3.68, 10.05], "O50": [3.56, 2.24, 7.54], "O51": [9.72, -0.35, 8.96], "O52": [9.34, 9.4, 11.16], "O53": [7.37, 5.11, 3.98], "O54": [0.77, 3.35, 5.64], "O55": [2.47, 0.75, 9.19], "O56": [6.58, 3.38, 6.86], "O57": [9.16, 0.73, 11.39], "O58": [6.99, 6.0, 8.78], "O59": [2.14, 1.23, 4.93], "O60": [10.07, 3.92, 1.77], "O61": [9.07, 3.21, 11.47], "O62": [11.26, 11.65, 2.22], "O63": [9.76, 5.94, 11.79], "O64": [7.19, 10.71, 2.08], "O65": [4.05, 1.13, 2.92], "O66": [3.71, 9.79, 6.68], "O67": [3.67, 7.16, 1.07], "O68": [7.88, 1.68, 8.68], "O69": [7.44, 4.88, 1.45], "O70": [4.62, 10.0, 9.46], "O71": [3.1, 1.89, 0.81], "O72": [10.48, 1.61, 4.68], "Si73": [2.78, 5.98, 4.74], "Si74": [9.98, 10.76, 10.54], "Si75": [8.7, 5.94, 4.43], "Si76": [4.84, 7.13, 11.24], "Si77": [7.92, 2.66, 7.37], "Si78": [7.03, 1.06, 2.18], "Si79": [4.93, 1.39, 4.27], "Si80": [2.52, 2.94, 11.58], "Si81": [6.42, 5.31, 2.64], "Si82": [0.9, 2.18, 4.51], "Si83": [8.86, 4.54, 0.78], "Si84": [5.93, 5.01, 9.49], "Si85": [1.97, 10.68, 10.0], "Si86": [0.98, 7.07, 6.77], "Si87": [5.77, 11.04, 9.24], "Si88": [3.6, 1.94, 9.15], "Si89": [0.27, 9.91, 5.64], "Si90": [10.96, 10.26, 3.03], "Zr91": [4.66, 3.81, 6.65], "Zr92": [7.49, 2.06, 10.69], "Zr93": [2.79, 0.36, 6.58], "Zr94": [4.33, 8.17, 2.81], "Zr95": [1.81, 8.16, 0.52], "Zr96": [3.41, 11.06, 1.43], "Zr97": [10.44, 4.83, 6.52], "Zr98": [10.13, 1.74, 1.04], "Zr99": [8.72, 0.71, 4.54], "Zr100": [6.85, 9.54, 0.31], "Zr101": [3.47, 3.27, 2.59], "Zr102": [7.64, 8.94, 3.62], "Zr103": [0.59, 4.82, 2.38], "Zr104": [3.64, 8.48, 8.39], "Zr105": [5.68, 9.64, 5.95], "Zr106": [8.45, 10.87, 7.6], "Zr107": [7.38, 7.28, 7.28], "La108": [9.83, 7.77, 0.8]}}, "gap_in_hse06_ev": 5.5, "gap_in_r2scan_ev": 4.24, "levels": [{"charges": "0/−1", "above_valence_edge_in_hse06_ev": 1.58, "below_conduction_edge_in_hse06_ev": 3.92, "above_valence_edge_in_r2scan_ev": 0.83, "notes_on_hse06": ["Here the spin changes on the atoms beside the La, and hardly on the La itself."]}], "vertical_levels": [{"from_charge": "0", "to_charge": "−1", "above_valence_edge_in_hse06_ev": 3.37, "below_conduction_edge_in_hse06_ev": 2.13}, {"from_charge": "−1", "to_charge": "0", "above_valence_edge_in_hse06_ev": 0.1, "below_conduction_edge_in_hse06_ev": 5.4}], "states_in_hse06": [{"charge": "0", "unpaired_electrons": 1, "carriers": "on or beside the defect", "lowest_of_the_charges_tried_at_fermi_levels": "below 1.58 eV", "formation_energy_in_r2scan_ev": 2.06, "bonds_of_the_added_La": "O at 2.21, O at 2.37, O at 2.43, O at 2.46, O at 2.46, O at 2.64, O at 2.71 Å", "atoms_with_most_spin": [{"atom": "O31", "spin": 0.92, "from_the_added_atom_angstrom": 2.5, "bonds": "Zr at 2.06, La at 2.46 Å"}], "other_minima": [{"uncorrected_energy_over_this_in_hse06_ev": 0.51, "unpaired_electrons": 1}], "unpaired_electrons_tried_in_either_method": [1], "starts": {"HSE06": 3, "r²SCAN": 9}, "largest_force_ev_per_angstrom": 0.016, "relaxed_positions_of_atoms_that_moved_over_0.15_angstrom": {"O1": [5.8, 6.6, 2.85], "O8": [6.13, 8.17, 11.13], "O9": [11.26, 9.08, 1.94], "O12": [5.3, 4.1, 2.4], "O22": [7.41, 8.4, 1.68], "O24": [4.96, 10.46, 0.83], "O28": [0.87, 6.49, 1.51], "O31": [0.8, 8.22, 10.86], "O37": [2.85, 9.28, 2.19], "O52": [9.17, 9.47, 11.21], "O53": [7.49, 4.98, 3.95], "O63": [9.96, 5.69, 11.5], "O69": [7.6, 5.06, 1.42], "Si81": [6.51, 5.17, 2.63], "Zr94": [4.37, 7.99, 2.93], "Zr95": [1.93, 8.13, 0.67], "Zr100": [6.76, 9.69, 0.31], "La108": [9.53, 7.6, 0.99]}}, {"charge": "−1", "unpaired_electrons": 0, "lowest_of_the_charges_tried_at_fermi_levels": "above 1.58 eV", "formation_energy_in_r2scan_ev": 2.89, "correction_included_in_hse06_ev": 0.11, "bonds_of_the_added_La": "O at 2.23, O at 2.28, O at 2.43, O at 2.43, O at 2.48, O at 2.63, O at 2.85 Å", "unpaired_electrons_tried_in_either_method": [0], "starts": {"HSE06": 1, "r²SCAN": 7}, "largest_force_ev_per_angstrom": 0.037, "relaxed_positions_of_atoms_that_moved_over_0.15_angstrom": {"O1": [5.82, 6.64, 2.79], "O9": [11.3, 9.07, 2.04], "O12": [5.26, 4.13, 2.43], "O14": [5.37, 5.69, 10.81], "O22": [7.54, 8.41, 1.65], "O24": [5.01, 10.45, 0.78], "O28": [0.81, 6.46, 1.58], "O31": [0.92, 7.94, 10.87], "O37": [2.91, 9.37, 2.25], "O52": [9.19, 9.45, 11.11], "O61": [9.05, 3.07, 11.54], "O63": [9.89, 5.63, 11.46], "O69": [7.56, 4.98, 1.44], "Zr94": [4.34, 8.02, 2.89], "La108": [9.69, 7.61, 0.84]}}]}